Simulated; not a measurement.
{"formula": "C15H15F3N2O2S", "space_group": "P-1", "property": "electric field gradients and quadrupole couplings", "method": {"name": "r²SCAN+rVV10", "program": "dft", "known_error": "In our tests on 74 crystals, 83 quadrupole couplings of various elements lay typically 10% from the measured ones, and within 25% four times in five, though small ones can be far off."}, "notes": ["The gradients are for atoms at rest. Vzz is the tensor's principal value of largest size. A coupling is the size of eQVzz/h, for the isotope's tabulated quadrupole moment Q (Stone, IAEA, INDC(NDS)-0833, 2021). A site's number counts its element's sites in the structure's order.", "Our tests had no ²H, and no ¹⁴N in a molecule. Where water or a CH₃, NH₃ or NH₄ group turns, a measured coupling is an average, and can be far smaller.", "The remaining notes are on the crystal's structure and ground state.", "In a crystal of molecules, the gap in r²SCAN+rVV10 was typically 35 to 45% narrower than by G₀W₀ in our tests."], "caution": "Some of these results are doubtful; see the notes after them.", "structure": {"cell": {"a": 7.19, "b": 9.17, "c": 12.319, "alpha": 73.96, "beta": 88.47, "gamma": 69.01}, "sites": [["C", "2i", 0.0044, 0.3922, 0.1432], ["C", "2i", 0.005, 0.2182, 0.6768], ["C", "2i", 0.1158, 0.4886, 0.1632], ["C", "2i", 0.1185, 0.6978, 0.2421], ["C", "2i", 0.1311, 0.2265, 0.1335], ["C", "2i", 0.147, 0.13, 0.3498], ["C", "2i", 0.1821, 0.8023, 0.9134], ["C", "2i", 0.197, 0.5656, 0.8573], ["C", "2i", 0.2201, 0.1031, 0.2484], ["C", "2i", 0.2291, 0.0142, 0.4527], ["C", "2i", 0.3458, 0.412, 0.8423], ["C", "2i", 0.3773, 0.9578, 0.2514], ["C", "2i", 0.3852, 0.8702, 0.4543], ["C", "2i", 0.4599, 0.8417, 0.3536], ["C", "2i", 0.4651, 0.7401, 0.5636], ["H", "2i", 0.0172, 0.3077, 0.5999], ["H", "2i", 0.0265, 0.243, 0.349], ["H", "2i", 0.0662, 0.8565, 0.3469], ["H", "2i", 0.0873, 0.0763, 0.0386], ["H", "2i", 0.1544, 0.139, 0.7162], ["H", "2i", 0.1312, 0.7841, 0.1634], ["H", "2i", 0.1726, 0.0361, 0.5314], ["H", "2i", 0.2559, 0.2346, 0.0825], ["H", "2i", 0.2686, 0.6171, 0.2793], ["H", "2i", 0.2989, 0.3092, 0.8765], ["H", "2i", 0.3612, 0.4254, 0.752], ["H", "2i", 0.4316, 0.6423, 0.8702], ["H", "2i", 0.4355, 0.9359, 0.1729], ["H", "2i", 0.4169, 0.2703, 0.644], ["H", "2i", 0.4911, 0.3865, 0.8827], ["O", "2i", 0.0157, 0.6009, 0.2148], ["O", "2i", 0.289, 0.4645, 0.1397], ["N", "2i", 0.0116, 0.1671, 0.0746], ["N", "2i", 0.2811, 0.6727, 0.8736], ["S", "2i", 0.3057, 0.9101, 0.9484], ["F", "2i", 0.3379, 0.3463, 0.4339], ["F", "2i", 0.3734, 0.6294, 0.5816], ["F", "2i", 0.4365, 0.799, 0.6534]], "relaxed_in": "r²SCAN+rVV10", "starting_structure": "a measured one from the Crystallography Open Database"}, "values": {"sites": {"C1": {"Vzz_1e21_V_per_m2": 0.59, "asymmetry": 0.35}, "C2": {"Vzz_1e21_V_per_m2": 0.74, "asymmetry": 0.35}, "C3": {"Vzz_1e21_V_per_m2": -3.18, "asymmetry": 0.88}, "C4": {"Vzz_1e21_V_per_m2": 4.96, "asymmetry": 0.1}, "C5": {"Vzz_1e21_V_per_m2": 2.87, "asymmetry": 0.59}, "C6": {"Vzz_1e21_V_per_m2": 2.94, "asymmetry": 0.01}, "C7": {"Vzz_1e21_V_per_m2": 2.52, "asymmetry": 0.6}, "C8": {"Vzz_1e21_V_per_m2": -3.31, "asymmetry": 0.66}, "C9": {"Vzz_1e21_V_per_m2": 2.93, "asymmetry": 0.34}, "C10": {"Vzz_1e21_V_per_m2": 3.0, "asymmetry": 0.13}, "C11": {"Vzz_1e21_V_per_m2": 1.36, "asymmetry": 0.63}, "C12": {"Vzz_1e21_V_per_m2": 3.04, "asymmetry": 0.02}, "C13": {"Vzz_1e21_V_per_m2": -1.91, "asymmetry": 0.73}, "C14": {"Vzz_1e21_V_per_m2": 2.95, "asymmetry": 0.15}, "C15": {"Vzz_1e21_V_per_m2": -4.2, "asymmetry": 0.02}, "H1": {"Vzz_1e21_V_per_m2": 2.8, "asymmetry": 0.03, "isotope": "2H", "quadrupole_coupling_size_MHz": 0.193, "highest_NQR_line_MHz": 0.146}, "H2": {"Vzz_1e21_V_per_m2": 2.85, "asymmetry": 0.06, "isotope": "2H", "quadrupole_coupling_size_MHz": 0.197, "highest_NQR_line_MHz": 0.151}, "H3": {"Vzz_1e21_V_per_m2": 2.83, "asymmetry": 0.04, "isotope": "2H", "quadrupole_coupling_size_MHz": 0.196, "highest_NQR_line_MHz": 0.149}, "H4": {"Vzz_1e21_V_per_m2": 2.9, "asymmetry": 0.21, "isotope": "2H", "quadrupole_coupling_size_MHz": 0.201, "highest_NQR_line_MHz": 0.161}, "H5": {"Vzz_1e21_V_per_m2": 2.76, "asymmetry": 0.02, "isotope": "2H", "quadrupole_coupling_size_MHz": 0.191, "highest_NQR_line_MHz": 0.144}, "H6": {"Vzz_1e21_V_per_m2": 2.65, "asymmetry": 0.08, "isotope": "2H", "quadrupole_coupling_size_MHz": 0.183, "highest_NQR_line_MHz": 0.141}, "H7": {"Vzz_1e21_V_per_m2": 2.87, "asymmetry": 0.06, "isotope": "2H", "quadrupole_coupling_size_MHz": 0.198, "highest_NQR_line_MHz": 0.152}, "H8": {"Vzz_1e21_V_per_m2": 2.56, "asymmetry": 0.03, "isotope": "2H", "quadrupole_coupling_size_MHz": 0.177, "highest_NQR_line_MHz": 0.134}, "H9": {"Vzz_1e21_V_per_m2": 2.72, "asymmetry": 0.08, "isotope": "2H", "quadrupole_coupling_size_MHz": 0.188, "highest_NQR_line_MHz": 0.145}, "H10": {"Vzz_1e21_V_per_m2": 2.85, "asymmetry": 0.05, "isotope": "2H", "quadrupole_coupling_size_MHz": 0.197, "highest_NQR_line_MHz": 0.15}, "H11": {"Vzz_1e21_V_per_m2": 2.83, "asymmetry": 0.04, "isotope": "2H", "quadrupole_coupling_size_MHz": 0.196, "highest_NQR_line_MHz": 0.148}, "H12": {"Vzz_1e21_V_per_m2": 3.09, "asymmetry": 0.19, "isotope": "2H", "quadrupole_coupling_size_MHz": 0.214, "highest_NQR_line_MHz": 0.171}, "H13": {"Vzz_1e21_V_per_m2": 2.84, "asymmetry": 0.08, "isotope": "2H", "quadrupole_coupling_size_MHz": 0.196, "highest_NQR_line_MHz": 0.151}, "H14": {"Vzz_1e21_V_per_m2": 2.88, "asymmetry": 0.06, "isotope": "2H", "quadrupole_coupling_size_MHz": 0.199, "highest_NQR_line_MHz": 0.153}, "H15": {"Vzz_1e21_V_per_m2": 2.74, "asymmetry": 0.07, "isotope": "2H", "quadrupole_coupling_size_MHz": 0.19, "highest_NQR_line_MHz": 0.145}, "O1": {"Vzz_1e21_V_per_m2": 15.6, "asymmetry": 0.34, "isotope": "17O", "quadrupole_coupling_size_MHz": 9.65, "highest_NQR_line_MHz": 2.83}, "O2": {"Vzz_1e21_V_per_m2": -14.4, "asymmetry": 0.24, "isotope": "17O", "quadrupole_coupling_size_MHz": 8.9, "highest_NQR_line_MHz": 2.64}, "N1": {"Vzz_1e21_V_per_m2": -7.53, "asymmetry": 0.43, "Vzz_axis": "at 83° to the line to its nearest atom, an H", "isotope": "14N", "quadrupole_coupling_size_MHz": 3.72, "highest_NQR_line_MHz": 3.19}, "N2": {"Vzz_1e21_V_per_m2": -6.74, "asymmetry": 0.42, "Vzz_axis": "at 86° to the line to its nearest atom, an H", "isotope": "14N", "quadrupole_coupling_size_MHz": 3.33, "highest_NQR_line_MHz": 2.84}, "S": {"Vzz_1e21_V_per_m2": 21.0, "asymmetry": 0.57, "isotope": "33S", "quadrupole_coupling_size_MHz": 35.3, "highest_NQR_line_MHz": 18.6}, "F1": {"Vzz_1e21_V_per_m2": 27.3, "asymmetry": 0.04}, "F2": {"Vzz_1e21_V_per_m2": 27.1, "asymmetry": 0.05}, "F3": {"Vzz_1e21_V_per_m2": 27.4, "asymmetry": 0.05}}}, "ground_state": {"method": "r²SCAN+rVV10", "program": "dft", "energy_above_hull_meV_per_atom": 235, "magnetic_order": "none"}, "notes_on_the_results": {"notes": ["By Löwdin's projections, N1's p orbital along the axis of Vzz holds 1.59 electrons, and the two across it 1.23 each on average; N2's p orbital along the axis of Vzz holds 1.56 electrons, and the two across it 1.24 each on average. These counts move charge from anions to cations, so they compare only between sites with like neighbours, and to about 0.03 electron. In our tests such counts followed large changes of a gradient, but not always those of about 10%.", "Where the asymmetry is near 1, Vzz's sign and axis say little."]}, "run_times": {"this_property": ["r²SCAN+rVV10 single point with electric field gradients (76 atoms, 64 k-points): 22 s on 16 vCPUs (AMD EPYC).", "r²SCAN+rVV10 single point (76 atoms, 64 k-points): 54 s on 16 vCPUs (AMD EPYC).", "Together these used 20 vCPU-minutes."]}}